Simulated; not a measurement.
{"formula": "KInS2", "space_group": "I4/mcm", "property": "orbital make-up of the electronic states", "method": {"name": "r²SCAN, with Löwdin's projections of the states", "program": "our DFT code", "known_error": "In our tests on 61 crystals, our DFT code and VASP agreed within 0.05 eV on a centre and 1 point on a share nine times in ten, but another choice of orbitals often changes a share by 10 to 60% of itself, and typically moves a centre by 0.1 eV, or by 0.3 for an early metal's d and 0.7 for a metal's p."}, "notes": ["Our DFT code projects the states on free atoms' orbitals, made orthogonal by Löwdin's method, and our own script averages over energy, so counts and shares are approximate.", "A shell's centre is the mean energy of the middle 80% of its filled states, over all its element's atoms, and its marks are the means around their 10% and 90% points. Its count includes its share of the bonds, so a formally empty shell has one too.", "Energies are from the valence-band top, and states are counted down to −17 eV. A shell may have gaps between its marks, so its centre is a mean and needn't be a level. Weight in a distant band can pull a mark far out, and the centre too.", "The shares of the highest filled and the lowest empty state are means over any states that are degenerate with them. Those within 0.3 eV can differ, since a flatter band nearby can outweigh that state.", "These states are calculated without spin–orbit coupling, which would split In 5p.", "The remaining notes are on the crystal's structure and ground state.", "The gap in r²SCAN is typically 20 to 30% too narrow, by our tests."], "caution": "Some of these results are doubtful; see the notes after them.", "structure": {"cell": {"a": 7.809, "c": 6.718}, "sites": [["K", "4a", 0, 0, 0.25], ["In", "4b", 0, 0.5, 0.25], ["S", "8h", 0.1676, 0.6676, 0]], "relaxed_in": "r²SCAN", "starting_structure": "a calculated one from the Materials Cloud three-dimensional crystals database, as copied in the data set Massive Atomic Diversity"}, "values": {"filled_shells": {"K 3p": {"electrons_per_atom": 6.0, "centre_eV": -12.94, "lower_mark_eV": -13.2, "upper_mark_eV": -12.7}, "In 5s": {"electrons_per_atom": 0.9, "centre_eV": -5.44, "lower_mark_eV": -12.0, "upper_mark_eV": -3.6}, "In 5p": {"electrons_per_atom": 1.5, "centre_eV": null, "lower_mark_eV": null, "upper_mark_eV": -1.3}, "S 3p": {"electrons_per_atom": 4.9, "centre_eV": -1.45, "lower_mark_eV": -3.8, "upper_mark_eV": -0.4}}, "shares_within_0.3_eV_of_the_valence_band_top_percent": {"S 3p": 97, "In 5p": 1, "the rest": 3}, "shares_within_0.3_eV_of_the_conduction_band_bottom_percent": {"S 3p": 29, "In 5s": 25, "In 5p": 1, "the rest": 45}, "shares_of_the_highest_filled_state_percent": {"S 3p": 98, "the rest": 2}, "shares_of_the_lowest_empty_state_percent": {"S 3p": 24, "In 5s": 24, "the rest": 52}}, "ground_state": {"method": "r²SCAN", "program": "our DFT code", "energy_above_hull_meV_per_atom": 25, "magnetic_order": "none"}, "notes_on_the_results": {"notes": ["Part of In 5p lies far down, among the s bands, which pull its lower mark down to −12.0 eV, and can pull its centre too, which comes out at −5.10 eV, so neither is given as a value.", "The highest energy at which K 3p holds most of the states is −12.66 eV, and the next band begins 0.25 eV above that.", "The rest of the states lies in shells that aren't named, such as most elements' outer s, or in no orbital, as between the atoms. At the conduction-band bottom it is so large that the named shells are a poor description. Most metals' empty p shells aren't projected on, so their neighbours' counts and shares take in part of that weight.", "The remaining notes are on the crystal's structure and ground state.", "The crystal lies 25 meV per atom above another structure of this formula, a measured one (COD 8104474) in space group C2/c."]}, "run_times": {"this_property": ["Our DFT code, r²SCAN single point with density of states (8 atoms, 5×5×5 k-mesh, 11×11×11 k-mesh for the density of states): 10 s on 16 vCPUs (AMD EPYC)."]}}